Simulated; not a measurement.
{"formula": "CaCd2Br6", "space_group": "C2/m", "property": "refractive index and optical absorption", "method": {"name": "r²SCAN+rVV10 by independent particles, moved to HSE06's gap, without excitons, local fields, phonons or spin–orbit coupling", "program": "dft", "known_error": "In our tests on 54 crystals with direct gaps over 1.2 eV, it missed the refractive index measured below the gap by 3% on average, while Abbe numbers were about a quarter too high, and absorption near the edge was often only half the measured."}, "notes": ["Local fields would lower the index and the absorption most for light polarised perpendicular to its layers. In our tests on four layered semiconductors, that index less the one within the layers was 0.2 to 0.6 too high, so a large birefringence may be half the real one, and a small one many times too small or of the wrong sign.", "The onsets rest on HSE06's gap, which is too narrow in such halides, and leave out excitons, which lower a real edge and so take back part of that error. In our tests on five, that gap lay from 1.5 eV under the measured edge of absorption to 0.3 above it.", "The remaining notes are on the crystal's structure and ground state.", "The gap of a halide in r²SCAN+rVV10 is typically 25 to 35% too narrow, by our tests."], "structure": {"cell": {"a": 17.137, "b": 4.059, "c": 7.869, "beta": 100.58}, "sites": [["Ca", "2a", 0, 0, 0], ["Cd", "4i", 0.3317, 0, 0.6635], ["Br", "4i", 0.1713, 0, 0.0936], ["Br", "4i", 0.1672, 0, 0.5804], ["Br", "4i", 0.4973, 0, 0.7414]], "relaxed_in": "r²SCAN+rVV10", "starting_structure": "a calculated one from the Alexandria database"}, "values": {"refractive_index_at_long_wavelengths": 1.92, "electronic_permittivity": 3.68, "refractive_index_at_589_nm": 1.97, "refractive_index_at_589_nm_by_polarisation": {"at 34° from c": 1.94, "at 45° from a": 1.97, "along b": 1.98}, "birefringence_at_long_wavelengths": 0.033, "birefringence_at_589_nm": 0.035, "abbe_number": 27, "onset_of_direct_absorption_at_1_per_μm_eV": 4.36, "onset_above_band_gap_eV": 0.18, "onset_of_direct_absorption_at_10_per_μm_eV": 5.09, "direct_absorption_at_589_nm_per_μm": 0, "efficiency_of_an_ideal_solar_cell_0.5_μm_thick_by_direct_absorption_percent": 0.0}, "ground_state": {"method": "r²SCAN+rVV10", "program": "dft", "energy_above_hull_meV_per_atom": 9, "magnetic_order": "none"}, "notes_on_the_results": {"notes": ["Every transition is moved up by 0.64 eV, which makes the least direct gap 4.28 eV, as in HSE06. The band gap in HSE06 is 4.18 eV, and without phonons nothing is absorbed between the two.", "The transition across r²SCAN+rVV10's least direct gap, at Γ, is allowed: its Kane energy 2|p|²/m is 2.36 eV, as a mean over polarisations.", "Some polarisation reaches 1 per μm at 4.29 eV, and at 4.56 eV all of them do, a spread of 0.27 eV. The first polarisation lies at 35° from c and the last along b, 90° apart.", "Up to 11 eV, the mean ε₂, smoothed by 0.1 eV, has peaks of 4.0 at 6.3 eV and 6.7 at 7.7 eV."]}, "run_times": {"this_property": ["HSE06 single point with band energies (9 atoms, 25 k-points, bands at 8 k-points): 18 s on 16 vCPUs (AMD EPYC).", "r²SCAN+rVV10 single point with independent-particle optics (9 atoms, 80 k-points, 99 bands, k·p interpolation between the k-points): 81 s on 4 vCPUs (Intel Xeon).", "r²SCAN+rVV10 single point with independent-particle optics (9 atoms, 80 k-points, 1 k-point for the optics, 29 empty bands): 35 s on 4 vCPUs (Intel Xeon).", "Together these used 13 vCPU-minutes."]}}